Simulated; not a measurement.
{"material": "ZrO2 with Ho on 12.5% of the cation sites and compensating vacancies on 3.12% of the O sites, stress-free", "wanted": "its permittivity, stiffness and piezoelectric constants", "series": ["ZrO2 with 4 X on cation sites and 2 anion vacancies, in a cell of 32 formula units, stress-free: the element X changes", "Fluorite oxides with 4 Ho on cation sites and 2 anion vacancies, in a cell of 32 formula units, stress-free: the host changes", "ZrO2 with 2n Ho on cation sites and n anion vacancies, in a cell of 32 formula units, stress-free: the number n changes"], "method": "Plane-wave PAW DFT in our DFT code, at 0 K, in a neutral periodic cell of 32 formula units, Zr28Ho4O62, with a smooth cutoff centred at 570 eV (510 in HSE06). Structures were searched with the learned potential PET-MAD, and relaxed on the forces of r²SCAN+rVV10. The cations are in one fixed quasi-random arrangement. Vacancies and guest anions are on the lowest sites that a search of each stress-free phase found. The search for the tetragonal phase leans against forms in which Hf and Zr lose their eighth bond, so such a form can lie lower. The cell's edges are relaxed and its angles held, but for the monoclinic one. The 4f shell of Ho is held in the core. Values in r²SCAN, PBEsol, LDA and HSE06 are each relaxed again in that functional, on its own lattice. Gaps are between the last filled and the first empty level on four k-points that include Γ, after a search for lower electronic states. Optical permittivities and Born charges are by perturbation theory, on k-points that our DFT code refines. The ions' harmonic response, the stiffness and the Berry phases are by finite differences on the k-point (¼, ¼, ¼), and in HSE06 on those four points.", "definitions": "Permittivities are relative and at fixed strain, stiffnesses are at fixed field, and piezoelectric constants are the proper ones. All are those of one domain, with no part from moving walls, hopping defects or a change of phase. Axes 1, 2 and 3 are x, y and z, which lie along or near each cell's a, b and c. In the polar phase a is the long axis, and c points along the polarisation as counted from the fluorite structure. The tetragonal phase has a cell like the fluorite's, and its fourfold axis is that of its largest shift, which is usually a. d33f is along c, with the plane across it clamped. A mean is a third of the trace. The effective polar frequency is that at which one vibration with all the Born charges' strength would give the ions' part of the permittivity. The shifts are means along axis 3, for a field or a strain along it, and linearity is tested only there. Coordinations are Hoppe's effective ones.", "known_errors": ["Mean errors of r²SCAN+rVV10 against measurements at room temperature, with marks that were set beforehand: monoclinic and polar fluorites' static permittivity, 17% on 4 values (mark 25%); bulk yttria-stabilised zirconia's static permittivity, 21% on 4 values (mark 20%) and 44% on 1 change with doping, which misses; doped tetragonal and cubic films' static permittivity, 41% on 6 values (mark 25%), which misses; yttria-stabilised zirconia's optical permittivity, 9% on 1 value (mark 10%).", "For HfO2 and its alloys alone, the sizes were off by these amounts: static permittivity −31 to +145% (8 values).", "For ZrO2 and its alloys alone, the sizes were off by these amounts: static permittivity −11 to +27% (6 values); optical permittivity +9% (1 value).", "Laboratories differ by up to about half on these permittivities. Stiffnesses, piezoelectric constants, strained films and uncompensated vacancies weren't checked against measurements.", "Against denser k-meshes, in one or two doped cells, the semilocal permittivities, stiffnesses and e33 moved by 0.2% at most, and the shears' e by under 2%, but the one k-point splits tetragonal HfO2's two equal principal values by up to 6%.", "In 16 polar cells VASP, along our DFT code's patterns of shifts, differed on average by 2.9% in the ions' part of ε33, 3.7% in e33 and 0.6% in C33.", "In 3 doped hafnias, the standard deviation between two or three quasi-random arrangements was 0 to 2% in the monoclinic phase's mean static permittivity, 1 to 5% in the polar one's, 18 to 39% in the tetragonal one's and 7 to 43% in e33.", "In 5 doped zirconias, the standard deviation between two or three quasi-random arrangements was 0 to 1% in the monoclinic phase's mean static permittivity, 1 to 10% in the polar one's, 2 to 7% in the tetragonal one's and 3 to 32% in e33."], "doubts": ["Some of these results are doubtful; see the notes after them."], "phases": {"polar orthorhombic (Pca2₁)": {"mean_static_permittivity": {"r²SCAN+rVV10": 25.5, "r²SCAN": 25.9, "PBEsol": 26.5, "LDA": 27.0, "HSE06": 25.0}, "static_permittivity_11_22_33": {"r²SCAN+rVV10": [20.6, 25.2, 30.8], "r²SCAN": [21.1, 26.1, 30.6], "PBEsol": [21.8, 27.0, 30.9], "LDA": [20.5, 25.5, 34.9], "HSE06": [20.4, 25.2, 29.3]}, "mean_optical_permittivity": {"r²SCAN+rVV10": 4.87, "r²SCAN": 4.85, "PBEsol": 5.3, "LDA": 5.29, "HSE06": 4.52}, "e33_C_per_m2": {"r²SCAN+rVV10": -1.08, "r²SCAN": -0.88, "PBEsol": -1.01, "LDA": -1.12, "HSE06": -0.78}, "e31_C_per_m2": {"r²SCAN+rVV10": -0.33, "r²SCAN": -0.66, "PBEsol": -0.35, "LDA": 0.85, "HSE06": -0.77}, "e32_C_per_m2": {"r²SCAN+rVV10": -1.29, "r²SCAN": -1.23, "PBEsol": -1.17, "LDA": -1.17, "HSE06": -1.12}, "e15_C_per_m2": {"r²SCAN+rVV10": 0.03, "r²SCAN": -0.02, "PBEsol": 0.02, "LDA": 0.15, "HSE06": -0.05}, "e24_C_per_m2": {"r²SCAN+rVV10": 0.78, "r²SCAN": 0.77, "PBEsol": 0.81, "LDA": 0.9, "HSE06": 0.69}, "d33_pm_per_V": {"r²SCAN+rVV10": -2.1, "r²SCAN": -1.3, "PBEsol": -2.0, "LDA": -3.3, "HSE06": -0.9}, "d31_pm_per_V": {"r²SCAN+rVV10": 1.1, "r²SCAN": -0.4, "PBEsol": 0.9, "LDA": 5.8, "HSE06": -1.1}, "d32_pm_per_V": {"r²SCAN+rVV10": -3.3, "r²SCAN": -2.8, "PBEsol": -3.0, "LDA": -4.3, "HSE06": -2.3}, "d15_pm_per_V": {"r²SCAN+rVV10": 0.4, "r²SCAN": -0.4, "PBEsol": 0.2, "LDA": 2.2, "HSE06": -0.8}, "d24_pm_per_V": {"r²SCAN+rVV10": 11.1, "r²SCAN": 11.0, "PBEsol": 12.1, "LDA": 13.3, "HSE06": 9.5}, "d33f_pm_per_V": {"r²SCAN+rVV10": -2.86, "r²SCAN": -2.35, "PBEsol": -2.78, "LDA": -2.88, "HSE06": -2.03}, "C11_C22_C33_GPa": {"r²SCAN+rVV10": [342, 364, 375], "r²SCAN": [330, 361, 373], "PBEsol": [331, 350, 361], "LDA": [343, 374, 383], "HSE06": [327, 371, 383]}, "C23_C13_C12_GPa": {"r²SCAN+rVV10": [132, 119, 145], "r²SCAN": [130, 111, 136], "PBEsol": [130, 118, 141], "LDA": [142, 135, 159], "HSE06": [131, 107, 132]}, "C44_C55_C66_GPa": {"r²SCAN+rVV10": [71, 68, 100], "r²SCAN": [70, 65, 97], "PBEsol": [67, 66, 95], "LDA": [68, 69, 101], "HSE06": [73, 64, 97]}, "Hill_bulk_and_shear_moduli_GPa": {"r²SCAN+rVV10": [208, 91], "r²SCAN": [201, 89], "PBEsol": [202, 87], "LDA": [219, 89], "HSE06": [202, 91]}, "gap_eV": {"r²SCAN+rVV10": 3.86, "r²SCAN": 3.93, "PBEsol": 3.45, "LDA": 3.43, "HSE06": 5.06}, "lattice_constants_A": {"r²SCAN+rVV10": [5.284, 5.1, 5.152], "r²SCAN": [5.299, 5.112, 5.165], "PBEsol": [5.27, 5.09, 5.139], "LDA": [5.222, 5.054, 5.1], "HSE06": [5.284, 5.1, 5.152]}, "what_explains_them_in_r²SCAN+rVV10": {"volume_per_cation_site_A3": 34.71, "density_g_per_cm3": 6.288, "by_element": {"Ho": {"coordination": 6.8, "bond_A": 2.297, "bader_charge_e": 2.22, "mean_born_charge_e": 3.98, "shift_against_O_pm_per_MV_per_cm": 1.4, "shift_against_O_pm_per_percent_of_strain": -1.22}, "Zr": {"coordination": 6.5, "bond_A": 2.137, "bader_charge_e": 2.68, "mean_born_charge_e": 5.3, "shift_against_O_pm_per_MV_per_cm": 1.16, "shift_against_O_pm_per_percent_of_strain": -0.85}, "O": {"coordination": 3.3, "bond_A": 2.149, "bader_charge_e": -1.35, "mean_born_charge_e": -2.65}}, "largest_shear_stress_that_the_held_shape_leaves_GPa": 0.6, "anions'_mean_polar_shift_A": 0.245, "vacancies'_and_guest_anions'_sites": [{"what": "anion vacancy", "bonded_sites": ["Zr", "Zr", "Zr"], "nearest_dopant_A": 3.5, "nearest_vacancy_A": 7.0}, {"what": "anion vacancy", "bonded_sites": ["Zr", "Zr", "Zr"], "nearest_dopant_A": 4.4, "nearest_vacancy_A": 7.0}], "effective_polar_frequency_per_cm": 288, "ions'_part_of_the_permittivity_33": {"linear": 25.9, "between fields of ±1 MV/cm": 26.2}, "with_the_ions_clamped": {"e33_C_per_m2": 0.55, "C33_GPa": 413}, "ions'_part_of_e33_C_per_m2": {"linear": -1.62, "between strains of ±0.5%": -1.63}}}, "tetragonal (P4₂/nmc)": {"mean_static_permittivity": {"r²SCAN+rVV10": 35.0, "r²SCAN": 35.7, "PBEsol": 38.9, "LDA": 32.4, "HSE06": 33.9}, "static_permittivity's_principal_values": {"r²SCAN+rVV10": [27.3, 36.1, 41.5], "r²SCAN": [29.4, 35.9, 41.7], "PBEsol": [29.7, 38.8, 48.1], "LDA": [26.8, 34.4, 36.0], "HSE06": [30.3, 33.8, 37.6]}, "mean_optical_permittivity": {"r²SCAN+rVV10": 4.97, "r²SCAN": 4.94, "PBEsol": 5.42, "LDA": 5.42, "HSE06": 4.6}, "Hill_bulk_and_shear_moduli_GPa": {"r²SCAN+rVV10": [191, 69]}, "gap_eV": {"r²SCAN+rVV10": 4.42, "r²SCAN": 4.42, "PBEsol": 3.89, "LDA": 3.87, "HSE06": 5.58}, "lattice_constants_A": {"r²SCAN+rVV10": [5.126, 5.125, 5.156], "r²SCAN": [5.14, 5.139, 5.174], "PBEsol": [5.113, 5.111, 5.139], "LDA": [5.07, 5.066, 5.087], "HSE06": [5.127, 5.125, 5.155]}, "share_of_Hf_and_Zr_with_eight_bonds_of_those_that_vacancies_allow": {"r²SCAN+rVV10": 0.9, "r²SCAN": 0.86, "PBEsol": 0.9, "LDA": 0.95, "HSE06": 0.81}, "what_explains_them_in_r²SCAN+rVV10": {"volume_per_cation_site_A3": 33.87, "density_g_per_cm3": 6.444, "by_element": {"Ho": {"coordination": 7.8, "bond_A": 2.333, "bader_charge_e": 2.23, "mean_born_charge_e": 4.0, "shift_against_O_pm_per_MV_per_cm": 0.66}, "Zr": {"coordination": 6.8, "bond_A": 2.156, "bader_charge_e": 2.69, "mean_born_charge_e": 5.4, "shift_against_O_pm_per_MV_per_cm": 0.92}, "O": {"coordination": 3.5, "bond_A": 2.174, "bader_charge_e": -1.36, "mean_born_charge_e": -2.69}}, "largest_shear_stress_that_the_held_shape_leaves_GPa": 0.7, "anions'_mean_tetragonal_shift_along_a_b_c_A": [0.07, 0.08, 0.16], "vacancies'_and_guest_anions'_sites": [{"what": "anion vacancy", "bonded_sites": ["Zr", "Zr", "Zr", "Zr"], "nearest_dopant_A": 4.2, "nearest_vacancy_A": 6.3}, {"what": "anion vacancy", "bonded_sites": ["Zr", "Zr", "Zr", "Zr"], "nearest_dopant_A": 4.2, "nearest_vacancy_A": 6.3}], "effective_polar_frequency_per_cm": 242, "ions'_part_of_the_permittivity_33": {"linear": 22.8, "between fields of ±1 MV/cm": 23.0}}}, "monoclinic (P2₁/c)": {"mean_static_permittivity": {"r²SCAN+rVV10": 19.3, "r²SCAN": 19.8, "PBEsol": 20.2, "LDA": 19.0, "HSE06": 19.1}, "static_permittivity's_principal_values": {"r²SCAN+rVV10": [16.6, 19.9, 21.5], "r²SCAN": [17.1, 20.3, 22.0], "PBEsol": [17.4, 20.7, 22.5], "LDA": [16.4, 19.4, 21.2], "HSE06": [16.7, 19.5, 21.1]}, "mean_optical_permittivity": {"r²SCAN+rVV10": 4.73, "r²SCAN": 4.7, "PBEsol": 5.12, "LDA": 5.12, "HSE06": 4.38}, "Hill_bulk_and_shear_moduli_GPa": {"r²SCAN+rVV10": [180, 85]}, "gap_eV": {"r²SCAN+rVV10": 3.96, "r²SCAN": 4.0, "PBEsol": 3.51, "LDA": 3.48, "HSE06": 5.13}, "lattice_constants_A": {"r²SCAN+rVV10": [5.328, 5.177, 5.238], "r²SCAN": [5.354, 5.197, 5.241], "PBEsol": [5.324, 5.174, 5.224], "LDA": [5.273, 5.133, 5.187], "HSE06": [5.345, 5.193, 5.222]}, "what_explains_them_in_r²SCAN+rVV10": {"angles_deg": [90.0, 90.0, 98.9], "volume_per_cation_site_A3": 35.69, "density_g_per_cm3": 6.116, "by_element": {"Ho": {"coordination": 6.6, "bond_A": 2.28, "bader_charge_e": 2.2, "mean_born_charge_e": 3.94, "shift_against_O_pm_per_MV_per_cm": 0.55}, "Zr": {"coordination": 6.5, "bond_A": 2.136, "bader_charge_e": 2.67, "mean_born_charge_e": 5.23, "shift_against_O_pm_per_MV_per_cm": 0.59}, "O": {"coordination": 3.4, "bond_A": 2.148, "bader_charge_e": -1.35, "mean_born_charge_e": -2.62}}, "largest_shear_stress_that_the_held_shape_leaves_GPa": 0.5, "vacancies'_and_guest_anions'_sites": [{"what": "anion vacancy", "bonded_sites": ["Ho", "Zr", "Zr"], "nearest_dopant_A": 2.1, "nearest_vacancy_A": 5.5}, {"what": "anion vacancy", "bonded_sites": ["Zr", "Zr", "Zr"], "nearest_dopant_A": 3.6, "nearest_vacancy_A": 5.5}], "effective_polar_frequency_per_cm": 337, "ions'_part_of_the_permittivity_33": {"linear": 15.1, "between fields of ±1 MV/cm": 15.1}}}}, "changes": {"from": "ZrO2, stress-free", "the polar phase's mean static permittivity": {"r²SCAN+rVV10": 0.5, "r²SCAN": 0.1, "PBEsol": 0.1, "LDA": 2.5, "HSE06": 0.2, "methods_agree_on_the_sign": "too close to tell"}, "the polar phase's e33, in C/m²": {"r²SCAN+rVV10": 0.58, "r²SCAN": 0.6, "PBEsol": 0.55, "LDA": 0.66, "HSE06": 0.63, "methods_agree_on_the_sign": "yes"}, "the polar phase's d33 with its plane clamped, in pm/V": {"r²SCAN+rVV10": 1.57, "r²SCAN": 1.55, "PBEsol": 1.51, "LDA": 1.88, "HSE06": 1.53, "methods_agree_on_the_sign": "yes"}, "the tetragonal phase's mean static permittivity": {"r²SCAN+rVV10": -13.7, "r²SCAN": -21.1, "PBEsol": -12.6, "LDA": -7.8, "HSE06": -18.4, "methods_agree_on_the_sign": "yes"}, "the monoclinic phase's mean static permittivity": {"r²SCAN+rVV10": -0.5, "r²SCAN": -0.3, "PBEsol": -0.4, "LDA": -0.5, "HSE06": -0.1, "methods_agree_on_the_sign": "too close to tell"}}, "r²SCAN+rVV10_structure_of_the_polar_phase": {"cell_A": [[10.568, 0.0, 0.0], [0.0, 10.201, 0.0], [0.0, 0.0, 10.304]], "fractional_positions": {"Ho": "0.9905 0.9938 0.9934; 0.7627 0.4899 0.7420; 0.4938 0.4882 0.4965; 0.5124 0.2553 0.2478", "Zr": "0.9808 0.9951 0.4998; 0.9956 0.7657 0.7436; 0.0127 0.7605 0.2472; 0.9854 0.4953 0.0007; 0.9896 0.4948 0.4957; 0.0161 0.2598 0.7493; 0.0171 0.2611 0.2476; 0.7608 0.9969 0.7501; 0.7658 0.9918 0.2490; 0.7340 0.7619 0.0013; 0.7299 0.7595 0.4984; 0.7663 0.4939 0.2469; 0.7382 0.2629 0.0008; 0.7547 0.2598 0.4824; 0.4861 0.9956 0.0029; 0.4710 0.9677 0.4941; 0.5169 0.7588 0.7581; 0.5153 0.7527 0.2475; 0.4818 0.4950 0.0051; 0.5135 0.2608 0.7688; 0.2653 0.9891 0.7518; 0.2640 0.9937 0.2557; 0.2438 0.7665 0.0163; 0.2271 0.7529 0.5066; 0.2746 0.4734 0.7398; 0.2644 0.4925 0.2549; 0.2335 0.2620 0.0073; 0.2363 0.2534 0.4980", "O": "0.8578 0.8578 0.8692; 0.8738 0.8586 0.6198; 0.8628 0.8610 0.3739; 0.8817 0.8545 0.1265; 0.9463 0.5967 0.8252; 0.8238 0.5954 0.5572; 0.9347 0.5950 0.3177; 0.8204 0.5953 0.0683; 0.8745 0.3513 0.8749; 0.8958 0.3572 0.6153; 0.8750 0.3635 0.3678; 0.8850 0.3616 0.1239; 0.9310 0.0905 0.8047; 0.8086 0.0921 0.5729; 0.9261 0.1026 0.3323; 0.8177 0.1019 0.0832; 0.6131 0.8987 0.8765; 0.6211 0.9087 0.6246; 0.6092 0.8827 0.3750; 0.6338 0.8974 0.1259; 0.6728 0.6633 0.8325; 0.5789 0.6606 0.5915; 0.6811 0.6572 0.3237; 0.5673 0.6620 0.0729; 0.6089 0.3982 0.8748; 0.6309 0.3380 0.6179; 0.6357 0.3920 0.3692; 0.6369 0.4003 0.1177; 0.6810 0.1609 0.8211; 0.6730 0.1391 0.3445; 0.5711 0.1616 0.0575; 0.3645 0.8627 0.8819; 0.3738 0.8481 0.6295; 0.3604 0.8469 0.3797; 0.3860 0.8621 0.1312; 0.4036 0.6043 0.8325; 0.3146 0.5919 0.5803; 0.4309 0.5907 0.3136; 0.3183 0.5990 0.0793; 0.3694 0.3547 0.8784; 0.3829 0.3473 0.6343; 0.3592 0.3563 0.3777; 0.3773 0.3665 0.1216; 0.4307 0.0904 0.8239; 0.3345 0.0938 0.5822; 0.4228 0.0815 0.3382; 0.3227 0.0991 0.0840; 0.1249 0.8510 0.8673; 0.1269 0.8967 0.6244; 0.1104 0.8931 0.3760; 0.1407 0.8930 0.1290; 0.0722 0.6522 0.5920; 0.1771 0.6553 0.3331; 0.0742 0.6606 0.0699; 0.1251 0.4011 0.8712; 0.1387 0.3874 0.6205; 0.1167 0.3911 0.3739; 0.1333 0.4010 0.1252; 0.1765 0.1475 0.8344; 0.0721 0.1545 0.5740; 0.1783 0.1555 0.3274; 0.0744 0.1684 0.0801"}}, "notes_on_the_results": {"doubts": ["Of two searches for the stress-free polar phase, before any neutral vacancy was added, the less distorted cell was kept, which lay 14% of the way to another phase or variant. The other, at 28%, was 19 meV per formula unit lower in r²SCAN+rVV10."]}, "run_times": ["one phase's search with PET-MAD, and its r²SCAN+rVV10 relaxations in our DFT code, 6 runs (94 atoms): 759 to 7,254 s each on 8 vCPUs (Intel Xeon).", "r²SCAN+rVV10 relaxations and responses to fields and strains, for 3 phases, in our DFT code (94 atoms): 4,371 s on 16 vCPUs (AMD EPYC 9755).", "the phases relaxed again in r²SCAN, in our DFT code, with steps from PET-MAD (94 atoms): 246 s on 8 vCPUs (AMD EPYC).", "r²SCAN relaxations and responses to fields and strains, for 3 phases, in our DFT code (94 atoms): 2,739 s on 16 vCPUs (Intel Xeon).", "the phases relaxed again in PBEsol, in our DFT code, with steps from PET-MAD (94 atoms): 255 s on 8 vCPUs (Intel Xeon).", "PBEsol relaxations and responses to fields and strains, for 3 phases, in our DFT code (94 atoms): 1,316 s on 16 vCPUs (Intel Xeon).", "the phases relaxed again in LDA, in our DFT code, with steps from PET-MAD (94 atoms): 208 s on 8 vCPUs (AMD EPYC).", "LDA relaxations and responses to fields and strains, for 3 phases, in our DFT code (94 atoms): 1,757 s on 16 vCPUs (Intel Xeon).", "HSE06 relaxations and responses to fields and strains, for 3 phases, in our DFT code (94 atoms): 380 s on one H100."]}